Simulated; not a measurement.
{"formula": "NpI4", "space_group": "C2/c", "property": "effective masses", "method": {"name": "r²SCAN+rVV10 without spin–orbit coupling or phonons, as the bare bands' conductivity masses, averaged over each edge's carriers at 300 K", "program": "The DFT code and BoltzTraP2 26.3.1", "known_error": "We have no test on magnets or on bands as narrow as its electrons', whose masses depend strongly on the functional, and whose real carriers often hop as small polarons."}, "notes": ["A carrier's mass is the harmonic mean over directions.", "The distance to the next band is the least at one k-point, among the states within 0.1 eV of the edge.", "The masses are averaged over magnetic domains.", "The moments are held in their order, which a real crystal may have lost at 300 K. Another order, even of nearly the same energy, can halve or double a heavy mass.", "Values are capped at 50 mₑ. A heavier mass is only rough, and the interpolation's noise can make it far too light.", "In reality an actinide's 5f bands are much changed by spin–orbit coupling and by correlation, which are left out, so the figures for any edge that is made of them are only a rough guide.", "The remaining notes are on the crystal's structure and ground state.", "A partly filled 5f shell has several states in r²SCAN, and a calculation can end in one that is up to 0.1 eV per atom above the lowest, with another gap and another ranking of the magnetic orders.", "The ground state's moments on neptunium are the spins alone, without the orbital moments that spin–orbit coupling brings. The real moments on neptunium, and their order, may be quite different, or they may vanish.", "r²SCAN puts the filled 5f levels of neptunium too high and the empty ones too low, so the real gap may be much wider than r²SCAN's, as it was by 1.5 to 2 eV in our tests of three dioxides.", "r²SCAN+rVV10 can choose the wrong magnetic order, or give one to a crystal that really has none."], "caution": "Some of these results are doubtful; see the notes after them.", "structure": {"cell": {"a": 13.83, "b": 8.418, "c": 7.524, "beta": 90.66}, "sites": [["Np", "4e", 0, 0.1455, 0.25], ["I", "8f", 0.124, 0.1216, 0.9173], ["I", "8f", 0.1299, 0.3772, 0.401]], "relaxed_in": "r²SCAN+rVV10", "starting_structure": "a calculated one from the Alexandria database"}, "values": {"electron_mass_mₑ": 31, "electron_masses_by_direction_mₑ": {"at 20° from [101]": 17, "along b": 28, "at 13° from [10−1]": "over 50"}, "electron_density_of_states_mass_mₑ": 11, "effective_density_of_conduction_states_at_300_K_per_cm3": 8.7e+20, "distance_to_the_next_conduction_band_of_its_spin_eV": 0.08, "hole_mass_mₑ": 2.3, "hole_masses_by_direction_mₑ": {"along b": 1.6, "at 2° from [101]": 1.6, "at 30° from c": 20}, "hole_density_of_states_mass_mₑ": 3.6, "effective_density_of_valence_states_at_300_K_per_cm3": 1.7e+20, "distance_to_the_next_valence_band_of_its_spin_eV": 0.06}, "ground_state": {"method": "r²SCAN+rVV10", "program": "dft", "energy_above_hull_meV_per_atom": 28, "magnetic_order": "antiferromagnetic"}, "notes_on_the_results": {"notes": ["Electrons: 17.1 mₑ at 20° from [101], 27.5 along b and 450 at 13° from [10−1], with a harmonic mean of 30.9. Their density-of-states mass, with all bands and valleys, is 10.6 mₑ. At the edge's own wavevector, the next band of its spin lies 0.13 eV higher. Among the states within 0.1 eV of the edge, that vertical distance falls to about 0.08 eV.", "The gap of these bands, 0.78 eV, is well under HSE06's, 1.53, so their edges may be other states than the real ones, or have other shapes.", "The magnetic cell is twice as large as the crystal's primitive cell. That folds the bands, so the next band can be the same one, brought from another wavevector.", "The remaining notes are on the crystal's structure and ground state.", "The ground state's band edges weren't searched for again with spin–orbit coupling, so its gap with that may be too wide."]}, "run_times": {"this_property": ["r²SCAN+rVV10 single point with band energies, 7 runs (20 atoms, 60 k-points, spin-polarised): from 14 min (bands at 1 k-point) to 48 min (bands at 269 k-points) on 16 vCPUs, summing to 2.7 h.", "BoltzTraP2, band interpolation and Boltzmann transport (20 atoms, 26 bands, 540 irreducible k-points): 34 s on 4 vCPUs (AMD EPYC).", "Together these used 43 vCPU-hours."]}}